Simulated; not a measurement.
{"title": "Solution and diffusion of H in amorphous Ti₄₂Si₈N₅₀", "host": "amorphous Ti₄₂Si₈N₅₀", "guest": "H", "method": "Plane-wave PAW DFT in VASP 6.6.1, as means over periodic cells of 100 to 120 atoms that learned potentials quenched. The learned potential PET-MAD-S 1.6 mapped the guest's sites and hops. r²SCAN chose among them, and relaxed the lowest site and the highest saddle. PBEsol and RPBE are single points on those structures, scaled to their own volumes of the host, and may themselves prefer others. The searches, relaxations and vibrations used 400 eV, the k-point (¼, ¼, ¼), Gaussian smearing of 0.15 eV and, for most elements, cheaper PAW files. The final single points used 500 eV, a shifted 2×2×2 mesh and smearing of 0.1 eV, extrapolated to none, with the files H_GW, N_GW_new, Si, Ti_sv. Atoms were moved without spin. r²SCAN's final run was repeated from starting moments for the glass alone, and for another structure if that or a rough test of its own gained over 0.01 eV. The lower counts, and the other methods have no spin. r²SCAN favours moments, so a few μB in a cell needn't mean that the real glass is magnetic. The potential's own forces on the glass alone were subtracted from it, and we added weak springs against the glass's rearrangements, which it puts too low. Sites and tops were ranked by DFT's single points, less the potential's estimate of their further relaxation, and it also chose the steps of DFT's relaxations. The highest saddle was converged on DFT's forces, has a negative curvature along its mode, and was relaxed to both sides. The energies of the other sites and tops are r²SCAN's single points at structures that the potential relaxed, and so are too high, and can lie over the converged saddle. The chain's neighbours and jumps are all the potential's, and its sample of places is spread evenly over the potential's ranking.", "lab_check": "This sort of case hasn't been checked against measurements. For H in metallic glasses, the same calculation mostly gave barriers that were too high, by 30 to 80%, and too low a D.", "known_errors": "Six cells with H, O or F were repeated in r²SCAN in four ways: on a 3×3×3 mesh, at 600 eV with more exact PAW files, relaxed on the final settings, and in a second program (our DFT code). The activation energy of diffusion moved by at most 0.08 eV or 6%, and the solution energy by at most 0.03 eV or 14% for H, and 0.11 eV or 3% for O and F. The search can err by more. A harder map, from another seed, changed neither energy in three cells with H. In six with O or F it left the solution energy alone, and changed the activation energy by −7 to +3%, or once by −13% through a fall of the glass's own. In three with Cl it moved the solution energy by −0.9 to +0.2 eV (up to 70%), and the activation energy by −8 to +39%. Relaxing four more sites in DFT gave a lower total energy in 2 of 12 cells with O or F, by 8 and 24% of the activation energy, perhaps through falls of the glass's own. No other guest had these tests. They came before a further search, with the guest in each host atom's place, which a cell names if it had it. Between the cells of one glass, the activation energy of diffusion has a standard deviation of about 15%. The solution energy's is 0.06 eV for H in alloys and 0.2 eV in nitrides and carbides (of a typical 0.4 eV), 0.2 to 0.3 eV for N, O and F (about 10%), 0.3 to 0.4 eV for B, C and Cl (35 to 50%), and 0.2, 0.45 and 0.7 eV for He, S and Ar (about 20%). Br's is 0.7 eV, as large as its typical value. A smaller difference between two hosts may be chance.", "the_host": {"cells": "3 periodic cells with no surface, chosen from four or five for a low energy and no strong Bragg peak, though so small a cell can be partly ordered or demixed. Learned potentials quenched them from the melt (NEP89, under 1 GPa, at about 100 and 400 K/ps; PET-MAD-S 1.6 at about 200 K/ps), with springs to keep hot anions from pairing. The learned PET-MAD-S 1.6 annealed each briefly and kept whichever of 560 or more local disturbances, swaps of unlike atoms among them, lowered it, and r²SCAN relaxed it to about zero stress, in our DFT code, which also gave its density and modulus. Such a glass can still settle further, and a deposited film can be more porous, less pure or crystalline.", "atoms_in_a_cell": {"N": 60, "Si": 10, "Ti": 50}, "density_g_cm3": 4.37, "rough_bulk_modulus_GPa": 180.0, "N_within_2.2_Å_of_a_Si_by_cell": [3.3, 2.3, 3.1]}, "definitions": "The guest is one added, neutral atom in a cell of fixed size. No atom is taken out, so a slow reaction with the film could end lower. Its solution energy is that of the lowest site found, over the glass and one atom's share of H₂ gas, in the same method. The activation energy of permeation is that of the highest saddle on the lowest chain of hops found that repeats without end, in whichever direction is easiest, from the same zero, and can be negative. That of diffusion is the difference of the two. Both are for a dilute guest that has found the lowest site, with no pores, surfaces or other guests, and none of the three includes vibrations. A chain restores the glass once in each period, so any easier way that leaves it changed, as by trading places with its atoms, is missed. Sites at which the potential shows that the glass has had a fall of its own aren't used. Where DFT still finds that the glass's moves at the site or the saddle lower it without the guest, that energy counts from the lower glass. The guest's own damage can hide such a fall, and none is taken out of the total energies of the chain and the other places. Vibrations are the guest's own, harmonic, with the host held, and at the saddle the two highest count. All three can be real there, since the unstable mode also moves the host. A zero-point term is to be added to its energy. D can be off by several orders of magnitude, and by most when cold. It's the chain's mean squared jump times the quantum harmonic rate from the lowest site over the highest saddle, with no tunnelling, no other sites filled and no other saddles. Its mean over the cells is geometric. A partial volume comes from the rise in pressure and the host's rough bulk modulus, and so does the estimated change at a relaxed volume, which isn't included in any value. Neighbours are at most 15% farther than the nearest atom, or 28% once each distance is divided by the sum of the two covalent radii. atoms_near gives the x, y and z from the guest, in Å, of the atoms within 3.4 Å. Charges are Bader's.", "means_over_the_cells": {"solution_energy_eV": {"r²SCAN": -0.65, "PBEsol": -0.65, "RPBE": -0.4}, "activation_energy_of_permeation_eV": {"r²SCAN": 1.21, "PBEsol": 0.98, "RPBE": 1.29}, "activation_energy_of_diffusion_eV": {"r²SCAN": 1.86, "PBEsol": 1.63, "RPBE": 1.69}, "zero-point_terms_eV": {"r²SCAN": {"solution_energy": 0.06, "activation_energy_of_permeation": 0.01, "activation_energy_of_diffusion": -0.05}}, "log10_of_D_in_m²_per_s": {"25 °C": {"r²SCAN": -37.4, "PBEsol": -33.4, "RPBE": -34.5, "spread": 4.0}, "100 °C": {"r²SCAN": -31.1, "PBEsol": -27.9, "RPBE": -28.8, "spread": 3.2}, "400 °C": {"r²SCAN": -20.0, "PBEsol": -18.2, "RPBE": -18.7, "spread": 1.8}}, "log10_of_the_ideal_gas's_pressure_in_bar_that_half_fills_the_lowest_site": {"25 °C": {"r²SCAN": -14.8, "PBEsol": -14.6, "RPBE": -6.2, "spread": 8.6}, "100 °C": {"r²SCAN": -10.5, "PBEsol": -10.3, "RPBE": -3.6, "spread": 6.9}, "400 °C": {"r²SCAN": -2.7, "PBEsol": -2.7, "RPBE": 1.1, "spread": 3.8}}}, "methods_agree_on_the_sign_of": {"solution_energy": true, "activation_energy_of_permeation": true}, "methods'_spread_as_a_%_of_the_activation_energy_of_diffusion": 13, "by_cell": {"cell 1": {"search": "On the potential, 450 starts, 100 shakes of the lower sites and 369 rough paths gave sites at 148 places over 1 Å apart, and 52 saddles. No saddles were found to join 2 of the paths that were refined, which count by their highest points.", "solution_energy_eV": {"r²SCAN": -0.35, "PBEsol": -0.38, "RPBE": -0.09}, "activation_energy_of_permeation_eV": {"r²SCAN": 1.46, "PBEsol": 1.26, "RPBE": 1.47}, "activation_energy_of_diffusion_eV": {"r²SCAN": 1.81, "PBEsol": 1.64, "RPBE": 1.56}, "r²SCAN": {"lowest_site": {"neighbours_Å": "Ti 2.06, Ti 2.08, Ti 2.16, Ti 2.27", "charge_e": -0.6, "cell's_moment_μB": {"with_the_guest": 0.0, "glass_alone": 0.0}, "wavenumbers_per_cm": "764, 814, 1101", "partial_volume_Å³": 0.1, "estimated_change_at_a_relaxed_volume_eV": 0.0, "host's_largest_move_Å": "Ti 0.13", "without_the_guest": "the glass relaxes back", "atoms_near": "Ti 1.16 -1.63 -0.50; Ti -1.78 -0.18 -1.07; Ti 1.84 1.02 0.45; Ti -0.79 1.91 0.94; N 0.72 1.31 2.06; Si 0.27 -1.85 1.72; N 0.57 2.38 -0.75; N -0.62 -2.01 -1.57; N 2.44 -0.15 -1.24; N -2.50 -0.96 0.61; N -0.62 0.43 -2.71; Ti 1.19 1.31 -2.29; N -2.42 1.67 -0.56; Ti -1.53 -2.83 0.22; Si -0.18 -1.21 -3.08"}, "highest_saddle": {"neighbours_Å": "N 1.24, Ti 1.89, Ti 1.91, Ti 1.95", "charge_e": -0.14, "cell's_moment_μB": {"with_the_guest": 0.0, "glass_alone": 0.0}, "wavenumbers_per_cm": "826i, 1174, 1466", "partial_volume_Å³": 5.5, "estimated_change_at_a_relaxed_volume_eV": -0.02, "host's_largest_move_Å": "Ti 0.30", "without_the_guest": "the glass relaxes back", "atoms_near": "N -0.94 -0.51 -0.64; Ti -0.22 1.45 -1.20; Ti -0.98 -0.24 1.63; Ti 1.69 0.22 0.95; N 0.64 -1.58 1.30; N 1.75 1.52 -0.75; Si -1.05 -2.21 -0.94; N -2.86 0.44 0.79; N -0.94 2.86 0.01; Ti -2.78 -0.06 -1.18; N 0.35 -2.86 -1.60; N 1.77 1.98 1.99; N -1.04 1.53 2.80"}, "total_energies_over_the_lowest_site's_on_the_searches'_settings_eV": {"an_even_sample_of_the_places": [["3 Ti", 0.46], ["1 N, 2 Ti", 0.83], ["1 N, 2 Ti", 0.95], ["1 N, 3 Ti", 1.13], ["1 N, 2 Ti", 1.25], ["2 Ti", 1.55], ["1 N, 3 Ti", 1.74], ["1 N, 3 Ti", 1.91], ["1 N, 3 Ti", 2.27], ["1 N, 3 Ti", 2.54]], "one_period_of_the_chain": [{"from": "4 Ti", "site_eV": 0.46, "jump_Å": 2.5, "through": "1 N, 3 Ti", "converged_saddle_eV": 1.78}, {"from": "1 N, 1 Ti", "site_eV": 1.22, "jump_Å": 1.4, "through": "2 N, 1 Si, 5 Ti", "top_eV": 1.65}, {"from": "1 N, 1 Ti", "site_eV": 1.07, "jump_Å": 2.7, "through": "1 N, 3 Ti", "top_eV": 1.68}, {"from": "4 Ti", "site_eV": 0.13, "jump_Å": 2.1, "saddle": "none on the potential"}, {"from": "1 N, 4 Ti", "site_eV": 1.03, "jump_Å": 0.6, "through": "3 Ti", "top_eV": 1.01}, {"from": "3 Ti", "site_eV": 0.98, "jump_Å": 2.2, "saddle": "none on the potential"}, {"from": "1 Si, 4 Ti", "site_eV": 0.71, "jump_Å": 1.6, "through": "1 Si, 2 Ti", "top_eV": 1.34}, {"from": "1 Si, 3 Ti", "site_eV": 1.22, "jump_Å": 1.9, "through": "3 Ti", "top_eV": 1.25}]}}}, "cell 2": {"search": "On the potential, 450 starts, 100 shakes of the lower sites and 266 rough paths gave sites at 159 places over 1 Å apart, and 11 saddles. No saddles were found to join 1 of the paths that were refined, which count by their highest points.", "solution_energy_eV": {"r²SCAN": -0.84, "PBEsol": -0.78, "RPBE": -0.61}, "activation_energy_of_permeation_eV": {"r²SCAN": 0.95, "PBEsol": 0.62, "RPBE": 0.98}, "activation_energy_of_diffusion_eV": {"r²SCAN": 1.78, "PBEsol": 1.4, "RPBE": 1.59}, "r²SCAN": {"lowest_site": {"neighbours_Å": "Si 1.50, Ti 2.19", "charge_e": -0.69, "cell's_moment_μB": {"with_the_guest": 0.0, "glass_alone": 0.0}, "wavenumbers_per_cm": "760, 938, 2074", "partial_volume_Å³": 2.4, "estimated_change_at_a_relaxed_volume_eV": 0.0, "host's_largest_move_Å": "Ti 1.26", "without_the_guest": "the glass relaxes to another state, at -0.18 eV on the searches' settings", "atoms_near": "Si 0.10 1.48 -0.25; Ti 0.85 -0.63 -1.92; N -0.14 -1.69 1.70; N 1.10 1.43 -1.70; N -1.39 2.05 -0.86; N -2.47 -0.84 -0.29; N 0.47 2.43 1.08; N 0.10 -2.34 -1.47; Ti 1.73 -1.10 2.22; Si 2.85 -1.45 -0.05; Ti -2.83 0.78 -1.46; Ti -2.21 -2.02 1.38; Ti 0.24 -3.27 0.43; Ti -1.89 -2.30 -1.53"}, "highest_saddle": {"neighbours_Å": "N 1.51, Ti 1.88", "charge_e": -0.05, "cell's_moment_μB": {"with_the_guest": 0.0, "glass_alone": 0.0}, "wavenumbers_per_cm": "1265i, 870, 1231", "partial_volume_Å³": 1.1, "estimated_change_at_a_relaxed_volume_eV": 0.0, "host's_largest_move_Å": "N 0.19", "without_the_guest": "the glass relaxes back", "atoms_near": "N -1.21 -0.87 0.22; Ti -1.15 0.32 -1.45; Si 1.36 0.92 -1.04; Si 0.92 -1.47 1.82; Ti -2.08 0.43 1.39; Si 2.45 -0.11 0.71; N -1.91 1.72 -0.36; N -0.75 1.53 2.38; N -0.90 -1.58 -2.52; Ti -1.57 -2.30 1.59; N 1.27 -2.85 -1.14; Ti 1.15 -1.58 -2.76"}, "total_energies_over_the_lowest_site's_on_the_searches'_settings_eV": {"an_even_sample_of_the_places": [["1 N, 2 Ti", 0.84], ["1 N, 3 Ti", 1.26], ["1 N, 2 Ti", 1.65], ["4 Ti", 1.85], ["1 N, 2 Ti", 1.98], ["1 N, 3 Ti", 1.94], ["1 N, 2 Ti", 2.19], ["1 N, 3 Ti", 2.61], ["1 N, 3 Ti", 3.0], ["1 N, 3 Ti", 3.12]], "one_period_of_the_chain": [{"from": "1 Si, 1 Ti", "site_eV": 1.06, "jump_Å": 2.3, "through": "1 N, 1 Ti", "converged_saddle_eV": 2.01}, {"from": "1 N, 1 Ti", "site_eV": 1.21, "jump_Å": 2.0, "through": "1 N, 3 Ti", "top_eV": 1.63}, {"from": "1 N, 4 Ti", "site_eV": 1.38, "jump_Å": 1.1, "through": "1 N, 1 Si, 3 Ti", "top_eV": 1.87}, {"from": "1 Si, 2 Ti", "site_eV": 1.42, "jump_Å": 1.0, "through": "1 Si, 2 Ti", "top_eV": 1.54}, {"from": "1 Si, 2 Ti", "site_eV": 1.5, "jump_Å": 2.4, "through": "1 Si, 2 Ti", "top_eV": 1.63}, {"from": "1 Si, 2 Ti", "site_eV": 0.73, "jump_Å": 0.5, "through": "1 Si, 1 Ti", "top_eV": 0.92}, {"from": "1 Si, 1 Ti", "site_eV": 0.17, "jump_Å": 1.3, "through": "1 N, 1 Si, 3 Ti", "top_eV": 1.18}, {"from": "1 N, 2 Ti", "site_eV": 0.84, "jump_Å": 1.8, "through": "1 N, 1 Si, 4 Ti", "rough_path's_top_eV": 1.36}, {"from": "1 N, 2 Ti", "site_eV": 0.95, "jump_Å": 2.1, "through": "1 N, 1 Si, 2 Ti", "top_eV": 1.64}, {"from": "1 Si, 2 Ti", "site_eV": 0.95, "jump_Å": 0.9, "through": "1 Si, 3 Ti", "top_eV": 1.01}, {"from": "1 Si, 3 Ti", "site_eV": 1.06, "jump_Å": 1.8, "through": "1 Si, 2 Ti", "top_eV": 1.67}, {"from": "1 Si, 1 Ti", "site_eV": 1.08, "jump_Å": 0.7, "saddle": "none on the potential"}]}}}, "cell 3": {"search": "On the potential, 450 starts, 100 shakes of the lower sites and 416 rough paths gave sites at 149 places over 1 Å apart, and 40 saddles. No saddles were found to join 6 of the paths that were refined, which count by their highest points.", "solution_energy_eV": {"r²SCAN": -0.77, "PBEsol": -0.78, "RPBE": -0.51}, "activation_energy_of_permeation_eV": {"r²SCAN": 1.21, "PBEsol": 1.06, "RPBE": 1.42}, "activation_energy_of_diffusion_eV": {"r²SCAN": 1.99, "PBEsol": 1.84, "RPBE": 1.93}, "r²SCAN": {"lowest_site": {"neighbours_Å": "Ti 1.91, Ti 1.94, Ti 2.16", "charge_e": -0.64, "cell's_moment_μB": {"with_the_guest": 0.0, "glass_alone": 0.0}, "wavenumbers_per_cm": "717, 1083, 1255", "partial_volume_Å³": 0.2, "estimated_change_at_a_relaxed_volume_eV": 0.0, "host's_largest_move_Å": "Ti 0.07", "without_the_guest": "the glass relaxes back", "atoms_near": "Ti 1.75 -0.37 -0.67; Ti -0.16 -1.27 1.45; Ti -0.95 -0.95 -1.70; N -2.31 0.31 -1.15; N 0.60 0.14 -2.54; Ti -2.38 0.90 0.67; N 1.74 -1.82 0.90; N 2.45 0.88 0.80; N -2.21 -0.92 1.61; N 0.49 -0.05 2.90; Si -2.16 -2.29 0.23; Si 1.40 1.73 -2.26"}, "highest_saddle": {"neighbours_Å": "Ti 1.84, Ti 2.00, Ti 2.14", "charge_e": -0.48, "cell's_moment_μB": {"with_the_guest": 1.42, "glass_alone": 0.0}, "wavenumbers_per_cm": "473, 1058, 1479", "partial_volume_Å³": 0.3, "estimated_change_at_a_relaxed_volume_eV": 0.0, "host's_largest_move_Å": "N 0.43", "without_the_guest": "the glass relaxes back", "atoms_near": "Ti -0.52 1.68 0.56; Ti -1.19 0.19 -1.60; Ti -1.37 -1.05 1.26; N 0.39 -1.88 0.96; N -2.13 0.35 0.02; N 1.45 1.56 1.02; N -0.29 1.96 -1.32; Ti 1.68 1.41 -1.13; N 2.23 -0.42 -1.26; N -0.39 -1.54 -2.09; Ti 2.20 -1.92 0.24; Ti -0.36 -2.96 -0.64; Si 2.11 0.42 2.21"}, "total_energies_over_the_lowest_site's_on_the_searches'_settings_eV": {"an_even_sample_of_the_places": [["2 Ti", 0.91], ["3 Ti", 0.99], ["1 N, 2 Ti", 1.35], ["1 N, 1 Ti", 1.69], ["1 N, 3 Ti", 1.94], ["1 N, 3 Ti", 2.12], ["1 N, 3 Ti", 2.73], ["3 N, 3 Ti", 2.38], ["2 N, 2 Ti", 2.88], ["4 N, 4 Ti", 3.03]], "one_period_of_the_chain": [{"from": "3 Ti", "site_eV": 1.58, "jump_Å": 2.6, "through": "1 N, 3 Ti", "converged_saddle_eV": 2.0}, {"from": "1 Si, 2 Ti", "site_eV": 0.85, "jump_Å": 1.6, "saddle": "none on the potential"}, {"from": "1 Si, 2 Ti", "site_eV": 1.53, "jump_Å": 1.3, "through": "1 Si, 1 Ti", "top_eV": 1.54}, {"from": "1 Si, 1 Ti", "site_eV": 1.39, "jump_Å": 2.6, "through": "1 Si, 1 Ti", "top_eV": 1.64}, {"from": "1 Si, 2 Ti", "site_eV": 0.94, "jump_Å": 0.2, "through": "1 Si, 2 Ti", "top_eV": 0.97}, {"from": "1 Si, 2 Ti", "site_eV": 1.13, "jump_Å": 2.8, "through": "1 Si, 2 Ti", "top_eV": 1.5}, {"from": "3 Ti", "site_eV": 0.15, "jump_Å": 0.0, "through": "3 Ti", "top_eV": 0.09}, {"from": "3 Ti", "site_eV": 0.03, "jump_Å": 3.4, "through": "2 Ti", "top_eV": 1.44}, {"from": "1 N, 4 Ti", "site_eV": 1.29, "jump_Å": 2.2, "through": "2 Ti", "top_eV": 1.79}]}}}}, "doubts": ["Some of these results are doubtful; see the notes after them."], "notes_on_the_results": {"doubts": ["In cell 2, some or all of the glass's moves at the lowest site lead, without the guest, to a state 0.23 eV lower in r²SCAN. That energy counts from the lower glass, and the values that rest on it are unsure by as much."]}, "run_times": ["r²SCAN relaxation of the glass alone, in VASP, 3 runs (120 atoms): 593 to 1,200 s each on 16 vCPUs (AMD EPYC, Intel Xeon).", "a map of the guest's sites and hops on the learned potential PET-MAD-S 1.6, 3 runs (121 atoms): 1,979 to 4,074 s each on 32 vCPUs (AMD EPYC).", "r²SCAN single points, relaxations and vibrations at the guest's sites, in VASP, 3 runs (121 atoms): 1,924 to 2,639 s each on 32 vCPUs (AMD EPYC, Intel Xeon).", "final r²SCAN single point without spin, in VASP, 10 runs (120 to 121 atoms): 672 to 1,909 s each on 32 vCPUs (AMD EPYC, Intel Xeon).", "final r²SCAN single point with spin, in VASP, 4 runs (120 to 121 atoms): 2,055 to 2,571 s each on 32 vCPUs (AMD EPYC, Intel Xeon).", "r²SCAN single points with and without spin, in VASP, 7 runs (120 to 121 atoms): 649 to 1,057 s each on 16 vCPUs (AMD EPYC, Intel Xeon).", "final PBEsol single point without spin, in VASP, 10 runs (120 to 121 atoms): 324 to 494 s each on 32 vCPUs (AMD EPYC, Intel Xeon).", "final RPBE single point without spin, in VASP, 10 runs (120 to 121 atoms): 440 to 697 s each on 32 vCPUs (AMD EPYC, Intel Xeon).", "r²SCAN relaxation of the glass with its guest taken out, in VASP, 8 runs (120 atoms): 525 to 2,155 s each on 16 vCPUs (AMD EPYC, Intel Xeon).", "r²SCAN single points, saddles and vibrations along the guest's chains of hops, in VASP, 3 runs (121 atoms): 4,191 to 12,502 s each on 32 vCPUs (AMD EPYC).", "r²SCAN single points of the guest's gas or crystal, in VASP (2 atoms): 302 s on 16 vCPUs (AMD EPYC).", "PBEsol single points of the guest's gas or crystal, in VASP (2 atoms): 202 s on 16 vCPUs (AMD EPYC).", "RPBE single points of the guest's gas or crystal, in VASP (2 atoms): 217 s on 16 vCPUs (AMD EPYC)."]}